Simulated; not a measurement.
{"formula": "SO3", "space_group": "P2_1/c", "property": "large polarons", "method": {"name": "r²SCAN+rVV10, by Fröhlich's model and Feynman's solution of it, from the band masses, the Born charges and the vibrations at Γ, with the response to a field in r²SCAN", "program": "dft", "known_error": "In our tests on six simple semiconductors and halides, the electrons' coupling lay within 20% of the value that follows from measurements in five (listed by Devreese, arXiv:cond-mat/0004497) and was half of it in CuCl (whose measured phonon we took from memory), and holes, edges of d or f bands and compounds of Pb, Bi or Po weren't tested."}, "notes": ["Masses are in electron masses, at the polar phonons' energy from each band edge, and α is the Fröhlich coupling. The model leaves out short-range forces, which can trap a carrier whatever its α.", "Here k is in the reciprocal vectors of the cell that is given.", "The remaining notes are on the crystal's structure and ground state.", "The gap in r²SCAN+rVV10 is typically 20 to 30% too narrow, by our tests."], "caution": "Some of these results are doubtful; see the notes after them.", "structure": {"cell": {"a": 6.062, "b": 4.03, "c": 8.85, "beta": 109.95}, "sites": [["S", "4e", 0.1807, 0.024, 0.295], ["O", "4e", 0.0029, 0.2268, 0.6645], ["O", "4e", 0.2868, 0.1961, 0.4403], ["O", "4e", 0.2977, 0.6472, 0.7059]], "relaxed_in": "r²SCAN+rVV10", "starting_structure": "a measured one from the Crystallography Open Database"}, "values": {"electron_frohlich_coupling": 2.22, "electron_polaron_binding_meV": 181, "electron_polaron_mass_m_e": 1.2, "hole_frohlich_coupling": 5.34, "hole_polaron_binding_meV": 460, "hole_polaron_mass_m_e": null, "mean_longitudinal_polar_phonon_meV": 79}, "ground_state": {"method": "r²SCAN+rVV10", "program": "dft", "energy_above_hull_meV_per_atom": 0, "magnetic_order": "none"}, "notes_on_the_results": {"notes": ["ε∞ is 2.47 and ε₀ is 5.25, and 1/ε∞ − 1/ε₀, as a mean over directions, is 0.187. The longitudinal polar modes that screen most lie between 47 and 152 meV. One mean stands for them only roughly.", "Electrons, at Γ: the conductivity mass is 0.79, and α uses ⟨√m⟩² = 0.80. Summed over the polar modes, α is 2.22, and with a mean phonon of 79 meV the length √(ħ/2mω) is 7.8 Å. The polaron is bound by 181 meV, and its mass is 1.2.", "Holes, at the zone-boundary point k = (0.5, 0, 0): the conductivity mass is 4.1, and α uses ⟨√m⟩² = 4.5. Summed over the polar modes, α is 5.34, and with a mean phonon of 79 meV the length √(ħ/2mω) is 3.3 Å. The polaron is bound by 460 meV, and its mass is 24. With the band's anisotropy, the coupling is taken to add to the polaron's mass as α = 5.71 would in a round band. By direction and band, the masses run from about 2.3 to 8.1 or more, so one mass stands for them only roughly. The polaron's mass counts as no value, since at so strong a coupling it rises steeply with any error in α, and the carrier may trap itself.", "The remaining notes are on the crystal's structure and ground state.", "Its volume ends 8% smaller than in the measured structure from which it began. The calculation leaves out thermal and zero-point expansion."]}, "run_times": {"this_property": ["r²SCAN+rVV10 finite-difference Γ-point phonons with their ground state (16 atoms, 50 k-points): 4.5 min on 16 vCPUs (AMD EPYC).", "r²SCAN DFPT permittivity and Born charges with their ground state (16 atoms, 50 k-points): 77 s on 16 vCPUs (AMD EPYC).", "r²SCAN+rVV10 single point with band energies, 2 runs (16 atoms, 50 k-points, bands at 105 k-points): 14 to 15 s each on 16 vCPUs (AMD EPYC).", "Together these used 1.7 vCPU-hours."]}}